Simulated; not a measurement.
{"formula": "La3Rh2", "space_group": "R-3c", "property": "relaxed structure and formation energy", "method": {"name": "r²SCAN", "program": "dft", "known_error": "On alloys and other crystals with few anions or none in our tests, it missed measured formation enthalpies by 0.05 eV per atom and volumes by 1.5% on average. Its competing phases and elements may have used any of our builds. Put on one zero, their energies agreed within 0.13 meV per atom in nine of ten, but about one magnetic run in fifty ended in another state."}, "notes": ["A learned potential took the relaxation's first steps, and DFT finished it. No distortion of lower symmetry was looked for, except any that an order of spins or orbitals brings, so the crystal may be unstable against one.", "The hull is built from a list of measured and predicted phases of these elements, in the same method. Most of those were relaxed by a learned potential and then loosely by DFT, which in a few left the potential's cell as it was.", "In our tests the cohesive energies of 22 transition metals missed by 0.4 eV per atom on average, and a compound carries its elements' errors in proportion.", "The states at the Fermi level are averaged over about 0.1 eV.", "The formation energy is relative to double hcp La and fcc Rh."], "structure": {"cell": {"a": 7.172, "c": 19.826}, "sites": [["La", "18e", 0.3356, 0, 0.25], ["Rh", "12c", 0, 0, 0.1702]], "relaxed_in": "r²SCAN", "before_relaxation": {"source": "a calculated one from the Alexandria database", "space_group": "R-3c", "cell": {"a": 7.186, "c": 19.876}, "sites": [["La", "18e", 0.3368, 0, 0.25], ["Rh", "12c", 0, 0, 0.1698]]}}, "values": {"formation_energy_eV_per_atom": -0.678, "energy_above_hull_meV_per_atom": 22, "cohesive_energy_eV_per_atom": 5.21, "band_gap_eV": 0.0, "states_at_fermi_level_per_eV_per_atom": 0.52, "unenhanced_sommerfeld_coefficient_mJ_per_K2_per_mol_of_atoms": 1.22, "density_g_per_cm3": 7.02, "volume_Å3_per_atom": 29.43, "magnetic_order": "none", "dimensions_of_bonding": 3, "is_polar": false, "nearest_neighbours_Å": {"La–Rh": 2.88}, "neighbours": {"La": "4 Rh (2 at 2.88 and 2 at 2.94 Å)", "Rh": "6 La (3 at 2.88 and 3 at 2.94 Å) and 1 Rh at 3.16 Å"}, "lowest_mixture_of_other_formulas": [{"formula": "La5Rh3", "space_group": "P-1", "share_of_atoms": 0.533, "formation_energy_eV_per_atom": -0.67, "structure_is_from": "Alexandria"}, {"formula": "La4Rh3", "space_group": "I-43d", "share_of_atoms": 0.467, "formation_energy_eV_per_atom": -0.736, "structure_is_from": "the Materials Project"}], "energy_above_that_mixture_meV_per_atom": 22}, "notes_on_the_results": {"notes": ["Another structure of this formula, one from the Materials Project in space group R-3, lies 4 meV per atom below the crystal, which counts as a tie, and its volume is about 10% smaller.", "No lower state came from starting with parallel spins."]}, "run_times": {"relaxation_and_ground_state": ["The learned potential PET-MAD, first guess at the structure, which DFT may not use (10 atoms): 14 s on 4 vCPUs (AMD EPYC).", "r²SCAN single point, 5 runs (10 atoms): from 14 s (5×5×5 k-mesh, light settings) to 27 s (50 k-points, spin-polarised) on 4 vCPUs, summing to 99 s.", "r²SCAN relaxation (10 atoms, 162 k-points, 4 steps): 10 s on 16 vCPUs (AMD EPYC).", "r²SCAN single point with band energies (10 atoms, 196 k-points, bands at 101 k-points): 15 s on 16 vCPUs (AMD EPYC).", "Together these used 14 vCPU-minutes."]}}